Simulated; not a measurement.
{"formula": "LiI", "space_group": "Fm-3m", "property": "the elastic constants, and the bulk, shear and Young's moduli", "method": {"name": "small strains, starting from the crystal as relaxed in r²SCAN", "program": "VASP 6.6.1", "run_in": "r²SCAN", "as_run": ["VASP left the PAW compensation charge out of the functional (LNOAUGXC), except in each run's rough start in PBEsol.", "VASP strained the relaxed crystal, in r²SCAN."], "in_general": "The cell is strained slightly along each independent direction, its atoms are relaxed, and the elastic constants are read from the stresses, in the ground state's own method and magnetic order. The moduli are Hill's means for a dense polycrystal at 0 K. They say how a perfect crystal gives at first, and nothing of when it yields or breaks. Our DFT code, VASP or ABINIT gives the forces and stresses, and our own scripts fit the constants to them. Outside our DFT code they also relax the atoms, and they correct VASP's stress for its cutoff."}, "notes": ["VASP strained the relaxed crystal, in r²SCAN."], "structure": {"cell": {"a": 6.023}, "sites": [["Li", "4a", 0, 0, 0], ["I", "4b", 0.5, 0.5, 0.5]], "relaxed_in": "r²SCAN", "starting_structure": "a measured one from the Crystallography Open Database"}, "values": {"bulk_modulus_in_GPa": 21, "shear_modulus_in_GPa": 14, "Young's_modulus_in_GPa": 33}, "notes_on_the_results": {"notes": ["Elastic constants in GPa (atoms relaxed under strains of about 1%): C₁₁ = 35.4, C₁₂ = 13.4, C₄₄ = 15.5.", "A polycrystal, by Hill's mean: bulk modulus 20.7 GPa, shear modulus 13.5 GPa, Young's modulus 33.4 GPa, Poisson's ratio 0.23.", "VASP left the PAW compensation charge out of the functional (LNOAUGXC), except in each run's rough start in PBEsol. The crystal was first relaxed again with that setting, which made its volume 0.1% larger. This calculation doesn't test the error that LNOAUGXC itself brings.", "Each strained cell's stress is from a further run on its relaxed atoms, which was restarted until that stress changed by under 0.004 GPa."]}, "run_times": {"this_calculation": ["VASP, r²SCAN single point for the elastic constants, 4 runs (2 atoms): from 37 s (5×5×5 k-mesh, light settings) to 2.6 min (7×7×7 k-mesh, restarted until its stress was steady) on 4 vCPUs, summing to 6.0 min.", "The learned potential PET-OMat, finite-difference Hessian to precondition DFT's relaxation for the elastic constants, 3 runs (2 atoms): 1 to 15 s each on 4 vCPUs, summing to 18 s.", "VASP, r²SCAN relaxation for the elastic constants (2 atoms, 5×5×5 k-mesh, 3 steps): 2.7 min on 4 vCPUs (AMD EPYC).", "VASP, r²SCAN relaxation in a fixed cell for the elastic constants, 2 runs (2 atoms, 7×7×7 k-mesh, 1 step): 84 to 88 s each on 4 vCPUs (Intel Xeon).", "Together these used 48 vCPU-minutes."]}}